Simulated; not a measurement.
{"material": "amorphous La₅₃Zr₄₇ oxynitride with 25% N", "family": "amorphous high-κ oxides", "design": {"base": "La", "second": "Zr", "second_percent": 47, "third": null, "third_percent": 0, "fourth": null, "fourth_percent": 0, "nitrogen": 25}, "nominal_atomic_percent": {"La": 20.85, "N": 15.17, "O": 45.5, "Zr": 18.49}, "method": "One cell of this glass, which learned potentials quenched from the melt and DFT then relaxed. One cell's values scatter about the glass's. Springs kept the hot anions from pairing. So fast a quench leaves more disorder than a real glass has, and the composition may really crystallise or unmix. VASP then calculated the cells in r²SCAN+rVV10 at one k-point, without spin. A cell counts as relaxed if no force is over 0.15 eV/Å. A learned potential proposes how the ions follow a strain or a field, and directions in which it slides are pinned. That can leave one cell's modulus a fifth too high. The moduli are Voigt's averages, an upper bound. Neighbours are counted within 1.32 times the cation's usual distance to its three nearest anions, and their means are over the cations. The mean bond length averages each kind of bond's median. The formation energy is from the elements' crystals and molecules, whose runs had their own cutoff and k-meshes, with no correction. The electrons' responses are plain r²SCAN's. The spectrum is of independent electrons on a finer mesh, with the empty bands raised by HSE06's shift. Tauc's line is fitted where α is 30,000 to 200,000 per cm, and no gap is given where it ends well below the cells' lowest transitions. The index is at 633 nm, from ε∞ in a finite field, with that spectrum's dispersion.", "check_against_measurements": {"summary": "Against measurements on dense films and bulk glasses of oxides and oxynitrides, this method's mean error, and its root-mean-square error in a change, were: density 1% low and 5% (45 cases); Young's modulus 18% low and 21% (29 cases); index 1% high and 3% (34 cases); dielectric constant κ 3% low and 37% (76 cases); Tauc gap 13% low and 23% (31 cases, and 1 with no value). Over amorphous materials of all sorts, they were 1% high and 2% for 50 bond lengths, and 1% high and 13% for 53 coordination numbers. No formation energy or thermal conductivity was compared.", "properties": {"density": {"bar": "met", "least_change_taken_as_resolved": "12%"}, "Young's modulus": {"bar": "missed, with an error in a change of 21% (23% among films), against a bar of 11% and 64% for predicting no change", "least_change_taken_as_resolved": "26%"}, "refractive index": {"bar": "missed, with an error in a change of 4.1% among films, against a bar of 3.5% and 19% for predicting no change", "least_change_taken_as_resolved": "7%"}, "dielectric constant κ": {"bar": "missed, with an error in a change of 37% (45% among films), against a bar of 15% and 90% for predicting no change", "least_change_taken_as_resolved": "57%"}, "Tauc gap": {"bar": "missed, with an error in a change of 23%, against a bar of 9% and 39% for predicting no change", "least_change_taken_as_resolved": "26%"}, "mean bond length": {"bar": "missed, with an error in a change of 2.7% among films, against a bar of 2% and 22% for predicting no change", "least_change_taken_as_resolved": "4%"}, "mean coordination number": {"bar": "missed, with an error in a change of 13% (15% among films), against a bar of 10% and 69% for predicting no change", "least_change_taken_as_resolved": "17%"}}}, "known_limit": "In the comparison with measurements, five of nine films with much La or Zr had a calculated κ of 1.6 to 1.8 times the measured one, though two of LaLuO₃ had a third too little. So a rise in κ that comes from adding either may not be real.", "atoms_in_the_cell": {"La": 21, "N": 15, "O": 45, "Zr": 18}, "density_g_per_cm3": 5.922, "youngs_modulus_gpa": 106.789, "mean_coordination": 6.128, "mean_bond_length_angstrom": 2.344, "formation_energy_ev_per_atom": -3.136, "static_dielectric_constant": 25.924, "refractive_index": 2.309, "tauc_gap_ev": 3.411, "bulk_modulus_gpa": 88.635, "shear_modulus_gpa": 41.098, "electronic_dielectric_constant": 5.042, "hse06_gap_between_levels_at_gamma_ev": 3.405, "failures": [], "structure_from_the_learned_potential": {"cubic_cell_side_angstrom": 11.554, "positions_angstrom": {"La": [[1.737, 7.759, 10.857], [7.261, 10.166, 6.574], [4.046, 7.763, 7.643], [10.437, 4.622, 4.312], [1.858, 3.932, 9.417], [7.371, 6.506, 6.785], [4.678, 0.984, 7.172], [6.672, 4.832, 1.897], [7.09, 0.006, 1.313], [7.409, 3.983, 9.973], [2.572, 10.776, 1.454], [6.871, 2.221, 4.233], [7.742, 8.028, 10.118], [10.525, 5.267, 0.337], [4.719, 10.186, 10.112], [1.803, 11.529, 8.867], [8.185, 8.246, 3.294], [10.794, 8.146, 5.725], [2.0, 10.371, 5.373], [3.278, 2.523, 4.24], [3.081, 5.049, 1.78]], "N": [[3.77, 8.854, 2.826], [2.739, 7.741, 5.704], [7.077, 10.201, 10.881], [11.089, 3.438, 2.174], [6.619, 6.757, 0.314], [4.368, 2.84, 8.941], [1.158, 3.615, 5.3], [11.367, 3.125, 10.984], [9.055, 9.77, 4.888], [5.775, 5.734, 8.865], [2.916, 5.289, 7.547], [5.203, 4.094, 0.132], [4.194, 8.006, 11.081], [8.758, 2.179, 9.02], [8.8, 0.971, 3.031]], "O": [[10.024, 2.803, 5.925], [9.13, 5.84, 9.681], [3.415, 10.137, 8.017], [0.371, 0.384, 1.279], [3.115, 5.389, 4.185], [0.592, 9.167, 1.014], [11.265, 11.274, 9.966], [4.874, 2.942, 5.966], [0.265, 10.329, 7.261], [7.352, 4.114, 7.184], [0.074, 0.52, 4.792], [6.431, 9.515, 2.22], [6.044, 8.437, 4.664], [4.945, 6.411, 2.486], [2.894, 5.503, 10.88], [0.204, 9.392, 3.893], [6.602, 1.682, 10.847], [0.364, 5.776, 10.07], [0.354, 6.55, 4.247], [11.391, 5.907, 6.841], [6.434, 8.413, 7.952], [2.353, 10.221, 10.704], [7.248, 1.098, 6.341], [4.49, 0.252, 0.314], [2.424, 2.126, 10.988], [9.95, 9.036, 10.63], [5.256, 3.416, 3.126], [9.464, 8.057, 7.847], [2.499, 2.874, 2.092], [8.86, 10.813, 8.34], [9.347, 0.748, 11.53], [8.418, 3.739, 3.197], [0.338, 2.009, 8.314], [5.231, 6.2, 6.051], [1.157, 6.448, 1.315], [3.169, 11.522, 3.698], [5.861, 0.456, 3.229], [8.502, 3.881, 0.483], [5.024, 10.699, 5.751], [0.406, 8.145, 8.867], [6.106, 11.434, 8.563], [9.534, 9.996, 2.007], [10.022, 6.964, 2.135], [8.961, 6.687, 5.004], [2.303, 1.001, 6.472]], "Zr": [[10.776, 6.507, 8.626], [8.448, 2.484, 7.077], [0.432, 1.982, 6.163], [10.534, 9.723, 8.694], [4.768, 4.411, 7.482], [10.608, 10.455, 0.386], [9.37, 2.48, 1.759], [0.919, 2.309, 1.001], [4.25, 7.19, 4.38], [10.109, 11.093, 3.773], [4.565, 2.264, 10.959], [5.043, 10.253, 3.795], [1.828, 5.627, 5.797], [7.65, 0.241, 9.74], [4.907, 5.945, 10.672], [5.232, 8.082, 1.316], [10.533, 1.711, 9.886], [0.232, 7.74, 2.55]]}}, "structure_relaxed_by_dft": {"cubic_cell_side_angstrom": 11.546, "positions_angstrom": {"La": [[1.735, 7.753, 10.857], [7.236, 10.148, 6.561], [4.04, 7.778, 7.636], [10.43, 4.641, 4.316], [1.849, 3.92, 9.396], [7.37, 6.492, 6.776], [4.676, 0.982, 7.142], [6.68, 4.854, 1.883], [7.096, 0.015, 1.319], [7.41, 3.98, 9.958], [2.548, 10.797, 1.47], [6.879, 2.249, 4.241], [7.732, 8.025, 10.085], [10.501, 5.283, 0.329], [4.699, 10.193, 10.115], [1.791, 11.529, 8.876], [8.173, 8.241, 3.283], [10.767, 8.144, 5.706], [2.027, 10.355, 5.394], [3.289, 2.491, 4.218], [3.088, 5.029, 1.785]], "N": [[3.761, 8.877, 2.806], [2.769, 7.762, 5.693], [7.05, 10.181, 10.873], [11.098, 3.459, 2.182], [6.621, 6.775, 0.315], [4.36, 2.823, 8.934], [1.197, 3.61, 5.295], [11.349, 3.128, 10.985], [9.036, 9.769, 4.882], [5.8, 5.725, 8.854], [2.916, 5.294, 7.555], [5.22, 4.1, 0.134], [4.189, 7.987, 11.045], [8.743, 2.164, 9.019], [8.796, 0.995, 3.031]], "O": [[10.027, 2.811, 5.917], [9.128, 5.829, 9.669], [3.394, 10.147, 8.02], [0.314, 0.402, 1.31], [3.119, 5.397, 4.177], [0.594, 9.166, 1.023], [11.24, 11.246, 9.957], [4.878, 2.957, 5.958], [0.255, 10.314, 7.25], [7.371, 4.094, 7.154], [0.063, 0.515, 4.806], [6.409, 9.524, 2.218], [6.07, 8.431, 4.659], [4.933, 6.421, 2.465], [2.9, 5.482, 10.87], [0.217, 9.388, 3.888], [6.588, 1.671, 10.848], [0.365, 5.764, 10.06], [0.383, 6.556, 4.263], [11.392, 5.873, 6.833], [6.429, 8.412, 7.964], [2.345, 10.223, 10.707], [7.23, 1.088, 6.333], [4.485, 0.24, 0.355], [2.412, 2.095, 10.961], [9.957, 8.99, 10.62], [5.262, 3.445, 3.124], [9.458, 8.031, 7.826], [2.529, 2.839, 2.062], [8.825, 10.774, 8.332], [9.319, 0.714, 11.509], [8.429, 3.765, 3.196], [0.323, 2.015, 8.306], [5.238, 6.187, 6.033], [1.178, 6.438, 1.324], [3.169, 11.54, 3.693], [5.866, 0.475, 3.262], [8.493, 3.893, 0.486], [4.955, 10.642, 5.751], [0.407, 8.139, 8.856], [6.081, 11.434, 8.565], [9.497, 9.988, 2.001], [10.034, 6.956, 2.159], [8.956, 6.676, 5.003], [2.304, 0.998, 6.478]], "Zr": [[10.775, 6.497, 8.613], [8.456, 2.459, 7.07], [0.437, 1.981, 6.164], [10.521, 9.713, 8.678], [4.757, 4.406, 7.478], [10.582, 10.431, 0.383], [9.379, 2.502, 1.769], [0.915, 2.302, 1.009], [4.258, 7.169, 4.383], [10.102, 11.092, 3.761], [4.561, 2.261, 10.971], [5.033, 10.262, 3.784], [1.822, 5.614, 5.791], [7.638, 0.226, 9.737], [4.905, 5.939, 10.65], [5.229, 8.092, 1.296], [10.518, 1.704, 9.893], [0.257, 7.733, 2.554]]}}, "run_times": ["melt and quench on the learned potential PET-MAD-S 1.6 (with VASP's single points, to correct its pressure), 6 runs (99 to 102 atoms): 6,893 to 10,833 s each on 4 vCPUs (AMD EPYC, Intel Xeon).", "r²SCAN+rVV10 relaxation in VASP, 6 runs (99 to 102 atoms): 535 to 3,373 s each on 16 vCPUs (AMD EPYC, Intel Xeon).", "r²SCAN response to a field in VASP, 4 runs (99 to 102 atoms): 2,706 to 5,158 s each on 16 vCPUs (AMD EPYC, Intel Xeon).", "r²SCAN+rVV10 force constants in VASP, 4 runs (99 to 102 atoms): 1,245 to 1,795 s each on 16 vCPUs (AMD EPYC, Intel Xeon).", "r²SCAN+rVV10 elastic constants in VASP, 6 runs (99 to 102 atoms): 2,046 to 5,085 s each on 16 vCPUs (AMD EPYC, Intel Xeon).", "HSE06 levels in VASP, 4 runs (99 to 102 atoms): 488 to 1,560 s each on 16 vCPUs (AMD EPYC, Intel Xeon).", "r²SCAN optical spectrum in VASP, 4 runs (99 to 102 atoms): 1,593 to 1,848 s each on 16 vCPUs (AMD EPYC)."]}